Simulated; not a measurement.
{"formula": "Pd4Pt3Ag", "space_group": "C2/m", "property": "relaxed structure and formation energy", "method": {"name": "r²SCAN", "program": "dft", "known_error": "On alloys and other crystals with few anions or none in our tests, it missed measured formation enthalpies by 0.05 eV per atom and volumes by 1.5% on average. Its competing phases and elements may have used any of our builds. Put on one zero, their energies agreed within 0.13 meV per atom in nine of ten, but about one magnetic run in fifty ended in another state."}, "notes": ["A learned potential took the relaxation's first steps, and DFT finished it. No distortion of lower symmetry was looked for, except any that an order of spins or orbitals brings, so the crystal may be unstable against one.", "The values with spin–orbit coupling rest on a further run, with no atom moved and the spins started along c. All the others leave it out.", "The hull is built from a list of measured and predicted phases of these elements, in the same method. Most of those were relaxed by a learned potential and then loosely by DFT, which in a few left the potential's cell as it was.", "In our tests the cohesive energies of 22 transition metals missed by 0.4 eV per atom on average, and a compound carries its elements' errors in proportion.", "The states at the Fermi level are averaged over about 0.1 eV.", "A label such as Pd1 counts that element's sites, in the structure's order.", "The formation energy is relative to fcc Pd (ferromagnetic in r²SCAN, unlike the real metal; the moments lower that metal by about 10 meV per Pd atom), fcc Pt and fcc Ag.", "Our list of phases has no other structure of this formula, so none was compared."], "caution": "Some of these results are doubtful; see the notes after them.", "structure": {"cell": {"a": 8.797, "b": 3.943, "c": 7.914, "beta": 116.74}, "sites": [["Pd", "4i", 0.2462, 0, 0.8742], ["Pd", "4i", 0.2511, 0, 0.3748], ["Pt", "2a", 0, 0, 0], ["Pt", "4i", 0.497, 0, 0.7565], ["Ag", "2c", 0, 0, 0.5]], "relaxed_in": "r²SCAN", "before_relaxation": {"source": "a calculated one from the Alexandria database", "space_group": "C2/m", "cell": {"a": 8.851, "b": 3.992, "c": 7.986, "beta": 117.07}, "sites": [["Pd", "4i", 0.2471, 0, 0.8751], ["Pd", "4i", 0.2509, 0, 0.3739], ["Pt", "2a", 0, 0, 0], ["Pt", "4i", 0.497, 0, 0.756], ["Ag", "2c", 0, 0, 0.5]]}}, "values": {"formation_energy_eV_per_atom": -0.015, "energy_above_hull_meV_per_atom": 38, "cohesive_energy_eV_per_atom": 4.55, "band_gap_eV": 0.0, "states_at_fermi_level_per_eV_per_atom": 1.28, "unenhanced_sommerfeld_coefficient_mJ_per_K2_per_mol_of_atoms": 3.03, "density_g_per_cm3": 15.16, "volume_Å3_per_atom": 15.32, "magnetic_order": "ferromagnetic", "kind_of_order_is_decided_in_this_method": true, "net_moment_μB_per_formula_unit": 2.45, "formation_energy_with_spin_orbit_eV_per_atom": -0.022, "band_gap_with_spin_orbit_eV": 0.0, "dimensions_of_bonding": 3, "is_polar": false, "nearest_neighbours_Å": {"Pd–Pt": 2.75, "Pt–Pt": 2.75, "Pd–Ag": 2.77}, "neighbours": {"Pd1": "7 Pt at 2.75 to 2.80 Å, 1 Ag at 2.77 Å and 4 Pd (2 at 2.78 and 2 at 2.80 Å) [cuboctahedron]", "Pd2": "5 Pt at 2.77 to 2.84 Å, 3 Ag (2 at 2.78 and 1 at 2.80 Å) and 4 Pd at 2.80 Å [cuboctahedron]", "Pt1": "4 Pt at 2.75 Å and 8 Pd (2 at 2.76, 2 at 2.79 and 4 at 2.80 Å) [cuboctahedron]", "Pt2": "2 Pt at 2.75 Å, 8 Pd at 2.75 to 2.84 Å and 2 Ag at 2.84 Å [cuboctahedron]", "Ag": "8 Pd (2 at 2.77, 4 at 2.78 and 2 at 2.80 Å) and 4 Pt at 2.84 Å [cuboctahedron]"}, "shortest_distances_of_other_pairs_Å": {"Ag–Ag": 3.94}, "lowest_mixture_of_other_formulas": [{"formula": "PdPt", "space_group": "R-3m", "share_of_atoms": 0.5, "formation_energy_eV_per_atom": -0.04, "structure_is_from": "the Materials Project"}, {"formula": "Pd2PtAg", "space_group": "Cmmm", "share_of_atoms": 0.5, "formation_energy_eV_per_atom": -0.066, "structure_is_from": "OQMD"}], "energy_above_that_mixture_meV_per_atom": 38}, "notes_on_the_results": {"notes": ["DFT often gives a metal weak moments that the real one lacks, so this one's may not be real.", "Its states at the Fermi level have no value with spin–orbit coupling, since the ground state and the further runs with it and without it don't all have the same net moment, which may or may not be the coupling's doing.", "The moments vanish in a run with spin–orbit coupling, so the magnetic order that is given may exist only without it."]}, "run_times": {"relaxation_and_ground_state": ["The learned potential PET-MAD, first guess at the structure, which DFT may not use (8 atoms): 17 s on 4 vCPUs (Intel Xeon).", "r²SCAN single point, 12 runs (8 atoms): from 13 s (288 k-points, light settings) to 53 s (288 k-points, spin-polarised, light settings) on 4 vCPUs (AMD EPYC), summing to 5.9 min.", "r²SCAN single point, 2 runs (8 atoms, 810 k-points): 11 s and 21 s (spin-polarised) on 16 vCPUs (AMD EPYC).", "r²SCAN relaxation, 2 runs (8 atoms, 5 steps): 20 s (810 k-points) and 22 s (375 k-points, spin-polarised) on 16 vCPUs (AMD EPYC).", "r²SCAN single point with band energies (8 atoms, 810 k-points, bands at 514 k-points, spin-polarised): 50 s on 16 vCPUs (AMD EPYC).", "r²SCAN single point with density of states (8 atoms, 192 k-points, 1,536-point k-mesh for the density of states, spin-polarised): 15 s on 16 vCPUs (AMD EPYC).", "r²SCAN+SOC single point with density of states, 2 runs (8 atoms, 192 k-points, 1,536-point k-mesh for the density of states): 46 to 77 s each on 16 vCPUs (AMD EPYC).", "r²SCAN+SOC single point with density of states (8 atoms, 192 k-points, 1,536-point k-mesh for the density of states): 5.9 min on 32 vCPUs (AMD EPYC).", "Together these used 4.7 vCPU-hours."]}}